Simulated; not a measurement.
{"formula": "NiPSe3", "space_group": "R-3", "property": "magnetic ordering temperature, exchange couplings and magnons", "method": {"name": "r²SCAN linear response, with a classical Monte Carlo", "program": "The DFT code and UppASD 6.0.2"}, "notes": ["The spins are turned slightly, with all the electrons free to relax, and the energy is mapped on E = −Σ J e·e over pairs of unit vectors, so a positive J favours parallel spins.", "The magnons are from linear spin-wave theory without anisotropy.", "The Curie–Weiss temperature is much rougher than an ordering temperature, and can have the wrong sign where couplings compete.", "A coupling's neighbours are the number of such pairs that an atom of its first site has, on average.", "With the same couplings, quantum spins S would have mean-field and Curie–Weiss temperatures (S + 1)/S times as large as these classical ones.", "The remaining notes are on the crystal's structure and ground state.", "Without a U, the gap in r²SCAN+rVV10 of a compound with moments on an open d shell can be several times too narrow.", "r²SCAN+rVV10 can choose the wrong magnetic order, or give one to a crystal that really has none."], "caution": "Some of these results are doubtful; see the notes after them.", "values": {"neel_temperature_K": 114, "mean_field_temperature_K": 211, "curie_weiss_temperature_K": -148, "model_keeps_the_order": true, "magnon_bandwidth_meV": 69, "fastest_magnon_speed_km_per_s": 42, "slowest_magnon_speed_km_per_s": 6.9, "mean_spins_with_what_they_induce_μB": {"Ni": 1.86}, "chief_couplings": [{"pair": "Ni–Ni", "distance_Å": 3.54, "neighbours": 3, "spins": "33% opposed", "J_meV": 5.4}, {"pair": "Ni–Ni", "distance_Å": 6.14, "neighbours": 6, "spins": "67% opposed", "J_meV": 0.45}, {"pair": "Ni–Ni", "distance_Å": 7.09, "neighbours": 3, "spins": "opposed", "J_meV": -16.2}, {"pair": "Ni–Ni", "distance_Å": 7.46, "neighbours": 9, "spins": "44% opposed", "J_meV": {"from": -0.6, "to": -0.3}}, {"pair": "Ni–Ni", "distance_Å": 8.98, "neighbours": 3, "spins": "67% opposed", "J_meV": -1.3}, {"pair": "Ni–Ni", "distance_Å": 8.98, "neighbours": 3, "spins": "67% opposed", "J_meV": 0.0}, {"pair": "Ni–Ni", "distance_Å": 10.63, "neighbours": 6, "spins": "67% opposed", "J_meV": -0.7}]}, "measured": ["Measured on NiPSe3 (C2/m): Néel temperature 206 K (by neutron scattering).", "Measured on NiPSe3 (C2/m): Néel temperature 206 K."], "structure": {"cell": {"a": 6.137, "c": 19.688}, "sites": [["Ni", "6c", 0, 0, 0.1666], ["P", "6c", 0, 0, 0.4443], ["Se", "18f", 0.0002, 0.3502, 0.4194]], "relaxed_in": "r²SCAN+rVV10", "starting_structure": "a calculated one from the Alexandria database"}, "ground_state": {"method": "r²SCAN+rVV10", "program": "dft", "energy_above_hull_meV_per_atom": 0, "magnetic_order": "antiferromagnetic"}, "notes_on_the_results": {"notes": ["In this calculation it is an insulator. The moment on Se (0.12 μB) counts as induced, and not as a spin. Induced moments are by Hirshfeld's partitioning.", "All of one atom's couplings add up to: Ni +54.7 meV. In such a sum each counts as positive where it favours this order. The model fades them out between 7 and 14 Å, and each sum is of the faded ones, though the chief couplings are given whole. In the model, parallel spins lie 46 meV per spin above this order, with the structure held.", "In the model this order is stable against every small turn, so no spiral, canting or other order lies lower.", "In one direction its order has next to no stiffness, since its layers or chains are hardly coupled or since couplings cancel, and a lone layer or chain of such spins never quite orders. So the Monte Carlo's figure is only an estimate: the temperature at which the order spreads across the finite sample that was simulated, or across one of its layers. Whether and where the real crystal orders would depend on its anisotropy and on quantum fluctuations, which are left out.", "The response is on a k-mesh of 48 points, with a smearing of 0.05 eV.", "For Cr, Mn, Fe and Ni, r²SCAN's couplings are usually too strong (judging by Alaei et al., arXiv:2504.15764). Classical spins order too low, which partly hides that in the temperature.", "The remaining notes are on the crystal's structure and ground state.", "In its magnetic order, a distortion strains the crystal by up to 0.2%, which is averaged out in the structure that is given."]}, "run_times": {"this_property": ["r²SCAN single point (20 atoms, 48 k-points, spin-polarised, light settings): 14 s on 16 vCPUs (AMD EPYC).", "r²SCAN single point with exchange couplings (20 atoms, 48 k-points, spin-polarised): 9.4 min on 16 vCPUs (Intel Xeon).", "UppASD, classical Heisenberg Monte Carlo temperature scan with the model's ground state and spin waves (4 spins and 202 couplings per cell, supercells of some thousands of spins): 1.9 min on 2 vCPUs (AMD EPYC).", "Together these used 2.6 vCPU-hours."]}}